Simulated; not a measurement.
{"material": "amorphous SiO₂/largely crystalline HfO₂ with an oxide layer of 75% V and 25% Lu", "family": "dipole layers between amorphous silica and largely crystalline hafnia", "design": {"dopant": "Lu", "codopant": "V", "share": 75}, "added_cations_1e14_per_cm2": {"Lu": 1.81, "V": 5.44}, "method": "Learned potentials made this structure. NEP89 quenched the two films, and PET-MAD relaxed them, and then, with every mass set to 25 u, melted the middle of the stack at 5000 K, held it at 3200 K for 4.5 ps, cooled it to 1400 K in 9 ps and then to 100 K, and relaxed it. r²SCAN at 500 eV (PAW, Γ point, dipole correction) then relaxed it for up to 12 steps, towards 0.12 eV/Å. Atoms tagged 0 stayed where the potentials put them, and those tagged 2 moved as one body. The undoped stacks' and crystalline oxides' values were calculated beforehand in the DFT code, with the same PAW files. A threshold shift is the vacuum step of a blank, which is the same stack with a layer of HfO₂, less this stack's.", "check_against_measurements": "This method missed its check: for six elements, differences between mean shifts were 0.32 V off, where 0.25 was allowed and predicting no change gives 0.44. That supports a large change's direction, and not its size. The other quantities are unchecked. No measured shift was compared for Lu. No measured shift was compared for V.", "limits": "There is no silicon channel, gate metal or fixed charge, and the layer was put at the interface by hand. The potentials have no explicit long-range electrostatics. PET-MAD's energies favour large dipoles more than r²SCAN's do, so it probably exaggerates differences between layers. The slab's free faces can set its gap. The melt's height is fixed by an assumed volume for each oxide, which the added thickness mostly repeats.", "note": "This is one small glass. Its step scatters from glass to glass by 0.6 to 1.2 V, depending on the layer, so only the mean of many is a prediction. A state's shares are as the DFT code divides it among the atoms, and another division would give other shares.", "zero_of_the_shifts": "The blank only adds HfO₂ to HfO₂, which should shift nothing, yet its vacuum step lies 0.26 ± 0.05 V from that of the stack with no layer, for an unknown cause. So the zero of these shifts is unsure by about that much, and those from the blank were mostly more negative than the measured ones. This layer's mean shift is negative from the blank and positive from the stack with no layer, so the calculation doesn't show which way it moves a threshold.", "threshold_shift_of_all_cells_V": {"mean": -0.112, "standard_error": 0.066, "cells": 127, "mean_from_the_stack_with_no_layer": 0.15}, "r2SCAN": {"vacuum_step_hafnia_less_silica_eV": -2.047, "slab_gap_eV": 1.668, "highest_filled_state_shares": {"Si": 0.03, "O": 0.93, "Hf": 0.01, "V": 0.01, "Lu": 0.03}, "lowest_empty_state_shares": {"Si": 0.0, "O": 0.22, "Hf": 0.02, "V": 0.76, "Lu": 0.0}, "threshold_shift_V": 0.629, "largest_force_left_eV_per_angstrom": 0.106, "dopants": {"Lu": {"effective_coordination_number": 5.75, "oxygen_bond_angstrom": 2.233, "share_of_its_oxygens_on_Si": 0.08, "share_of_its_oxygens_on_Hf": 0.69}, "V": {"effective_coordination_number": 3.95, "oxygen_bond_angstrom": 1.735, "share_of_its_oxygens_on_Si": 0.09, "share_of_its_oxygens_on_Hf": 0.55}}, "Si_O_Si_bridges": 46, "oxygens_on_one_Si": 4, "O_O_bonds": 0}, "structure_from_the_learned_potentials": {"cell_angstrom": [10.5, 10.5, 30.0], "elements": "Si O O Si Si Si Si O O Si Si O Si O O O O O O Si O O Si O O O O Si O Si O Si O O O O O O Si O O O Si O Si O Si Si O Si O Si Si O O Si O O O O O O O Si O Si O O O O O O O O O Hf Hf Hf O O O Hf O Hf O Hf O Hf Hf Hf O O O Hf O O Hf Hf O O Hf Hf O O O Hf O O Hf O O Hf O O O O O Hf Hf O O Hf O O Hf O O Hf Hf O O O O O O O O O O O Hf O O O O O O O O O O O O V O V V O Lu O O O V O O Lu V V O O", "tags": "00011000001101010111011001100101111101110100111110001101111001001010101012121222221222212211211211212121112211121121212211221222211121121121112211111111111111111111111111", "positions_angstrom": [[0.76, 0.581, 5.999], [4.452, 4.374, 8.165], [8.65, 3.185, 6.888], [3.905, 3.516, 12.203], [10.153, 5.209, 10.331], [4.683, 7.5, 6.698], [5.706, 1.906, 6.091], [0.191, 9.733, 6.705], [2.17, 0.05, 5.346], [8.631, 1.666, 6.299], [6.26, 6.933, 10.742], [4.685, 6.889, 10.392], [9.533, 9.768, 7.848], [0.415, 4.749, 13.731], [4.379, 6.017, 6.085], [0.87, 4.454, 11.122], [1.183, 1.844, 6.924], [1.616, 0.496, 10.928], [8.991, 5.397, 11.405], [8.066, 1.509, 11.897], [5.341, 3.475, 5.826], [5.684, 10.101, 9.413], [7.785, 4.623, 12.135], [3.704, 10.429, 7.601], [3.813, 7.754, 8.054], [4.256, 10.138, 11.617], [0.098, 6.745, 9.99], [9.352, 4.511, 7.492], [2.787, 3.875, 6.188], [1.402, 5.114, 12.53], [4.206, 8.718, 5.708], [9.603, 4.502, 14.616], [10.315, 9.988, 9.23], [8.245, 4.571, 13.697], [8.29, 1.382, 13.51], [6.735, 0.609, 11.611], [7.197, 1.58, 5.548], [6.432, 8.452, 11.374], [3.255, 4.304, 9.264], [6.571, 5.678, 11.748], [8.646, 0.603, 7.541], [3.946, 3.894, 10.634], [1.56, 3.396, 7.135], [2.054, 3.38, 8.68], [3.383, 7.19, 9.499], [2.868, 4.564, 12.88], [0.975, 7.657, 11.031], [3.18, 0.82, 11.16], [2.319, 8.163, 10.237], [7.62, 7.162, 7.847], [9.89, 1.242, 5.305], [4.726, 0.668, 8.631], [5.79, 9.91, 11.039], [3.313, 1.956, 12.314], [8.622, 8.436, 7.844], [0.113, 10.392, 10.764], [7.146, 6.833, 9.372], [3.808, 1.367, 9.755], [5.315, 3.363, 12.911], [9.582, 4.357, 9.088], [0.354, 4.46, 6.856], [0.154, 8.96, 11.548], [4.675, 0.869, 5.371], [4.265, 4.461, 6.54], [9.389, 0.882, 11.182], [3.661, 10.243, 5.976], [2.612, 5.787, 9.322], [8.454, 5.859, 7.263], [1.398, 6.732, 12.298], [5.608, 1.663, 7.708], [7.779, 3.076, 11.545], [6.298, 7.531, 6.96], [6.844, 6.186, 15.548], [6.509, 1.575, 24.692], [6.969, 0.051, 19.728], [5.071, 1.574, 23.166], [5.771, 1.542, 19.253], [10.326, 5.069, 23.162], [6.183, 10.323, 22.88], [8.954, 5.068, 24.63], [3.657, 6.829, 22.687], [10.321, 1.573, 23.164], [9.699, 2.994, 15.278], [5.068, 8.575, 23.172], [3.655, 10.327, 22.684], [7.656, 10.322, 24.264], [8.915, 3.314, 22.679], [3.394, 6.853, 20.564], [7.659, 6.821, 24.265], [7.66, 3.318, 24.262], [9.964, 10.407, 15.403], [4.746, 6.953, 19.15], [3.698, 8.579, 24.644], [0.766, 5.165, 19.219], [7.63, 5.173, 20.652], [8.909, 6.824, 22.68], [3.115, 10.35, 20.664], [8.795, 10.076, 20.573], [1.257, 8.574, 24.692], [10.145, 5.168, 20.989], [2.406, 6.824, 24.269], [8.805, 3.438, 20.562], [6.192, 3.322, 22.871], [9.742, 1.473, 20.837], [6.403, 3.201, 15.411], [3.464, 3.453, 20.66], [0.942, 3.321, 22.871], [6.515, 5.07, 24.692], [3.639, 3.114, 17.087], [10.125, 1.086, 17.672], [2.927, 9.018, 17.502], [2.408, 3.321, 24.266], [7.433, 4.735, 17.523], [2.288, 8.527, 20.52], [0.935, 6.823, 22.878], [4.4, 10.335, 19.159], [0.933, 10.324, 22.878], [8.698, 6.878, 20.455], [2.404, 10.325, 24.268], [8.95, 8.574, 24.635], [4.627, 3.344, 19.049], [5.964, 8.649, 19.439], [3.699, 1.574, 24.641], [3.664, 3.32, 22.683], [8.378, 6.576, 17.001], [6.184, 6.824, 22.881], [1.262, 5.071, 24.692], [10.32, 8.574, 23.164], [5.075, 5.071, 23.168], [0.376, 8.73, 17.384], [2.21, 1.818, 20.562], [10.009, 8.507, 21.024], [8.906, 10.324, 22.678], [4.78, 5.07, 21.071], [4.768, 1.634, 21.044], [6.51, 8.573, 24.695], [2.025, 3.673, 18.327], [4.742, 8.629, 21.088], [1.257, 1.577, 24.693], [7.221, 2.828, 19.6], [1.025, 1.845, 18.894], [10.164, 3.416, 19.08], [3.703, 5.072, 24.637], [8.949, 1.568, 24.637], [5.613, 9.301, 17.252], [1.38, 10.302, 19.309], [7.449, 8.441, 20.866], [7.255, 7.112, 18.749], [6.27, 10.271, 14.697], [8.983, 9.456, 18.638], [1.885, 6.869, 18.801], [3.548, 2.817, 15.239], [3.802, 0.05, 15.47], [9.402, 10.202, 17.131], [9.695, 6.345, 18.661], [6.329, 4.694, 16.161], [3.824, 0.042, 17.072], [0.486, 1.475, 13.458], [5.139, 1.826, 14.339], [9.593, 5.567, 15.821], [8.153, 8.486, 16.191], [2.252, 5.084, 20.636], [6.867, 9.68, 16.109], [2.547, 1.277, 17.517], [7.767, 0.486, 16.821], [6.034, 5.154, 19.229], [9.784, 1.416, 14.471], [1.592, 8.636, 18.503], [4.806, 4.842, 16.972], [5.047, 1.504, 17.276]]}, "structure_after_r2SCAN": {"cell_angstrom": [10.5, 10.5, 30.0], "elements": "Si O O Si Si Si Si O O Si Si O Si O O O O O O Si O O Si O O O O Si O Si O Si O O O O O O Si O O O Si O Si O Si Si O Si O Si Si O O Si O O O O O O O Si O Si O O O O O O O O O Hf Hf Hf O O O Hf O Hf O Hf O Hf Hf Hf O O O Hf O O Hf Hf O O Hf Hf O O O Hf O O Hf O O Hf O O O O O Hf Hf O O Hf O O Hf O O Hf Hf O O O O O O O O O O O Hf O O O O O O O O O O O O V O V V O Lu O O O V O O Lu V V O O", "tags": "00011000001101010111011001100101111101110100111110001101111001001010101012121222221222212211211211212121112211121121212211221222211121121121112211111111111111111111111111", "positions_angstrom": [[0.76, 0.581, 5.999], [4.452, 4.374, 8.165], [8.65, 3.185, 6.888], [3.77, 3.55, 12.225], [10.082, 5.22, 10.353], [4.683, 7.5, 6.698], [5.706, 1.906, 6.091], [0.191, 9.733, 6.705], [2.17, 0.05, 5.346], [8.631, 1.666, 6.299], [6.222, 6.944, 10.724], [4.647, 6.911, 10.388], [9.533, 9.768, 7.848], [0.262, 4.925, 13.872], [4.379, 6.017, 6.085], [0.723, 4.453, 11.233], [1.183, 1.844, 6.924], [1.624, 0.49, 10.915], [8.89, 5.438, 11.39], [8.063, 1.531, 11.904], [5.341, 3.475, 5.826], [5.669, 10.085, 9.404], [7.704, 4.654, 12.136], [3.704, 10.429, 7.601], [3.813, 7.754, 8.054], [4.272, 10.171, 11.624], [0.061, 6.743, 10.011], [9.352, 4.511, 7.492], [2.787, 3.875, 6.188], [1.25, 5.156, 12.62], [4.206, 8.718, 5.708], [9.405, 4.626, 14.709], [10.278, 10.008, 9.246], [8.108, 4.651, 13.712], [8.238, 1.428, 13.528], [6.788, 0.591, 11.551], [7.197, 1.58, 5.548], [6.415, 8.451, 11.37], [3.245, 4.316, 9.256], [6.481, 5.678, 11.729], [8.646, 0.603, 7.541], [3.878, 3.927, 10.665], [1.56, 3.396, 7.135], [2.054, 3.38, 8.68], [3.35, 7.195, 9.486], [2.705, 4.552, 12.922], [0.94, 7.668, 11.036], [3.182, 0.829, 11.154], [2.284, 8.159, 10.236], [7.62, 7.162, 7.847], [9.89, 1.242, 5.305], [4.726, 0.668, 8.631], [5.796, 9.916, 11.028], [3.235, 1.966, 12.321], [8.622, 8.436, 7.844], [0.11, 10.413, 10.77], [7.124, 6.831, 9.368], [3.827, 1.39, 9.762], [5.132, 3.42, 13.027], [9.582, 4.357, 9.088], [0.354, 4.46, 6.856], [0.136, 8.981, 11.553], [4.675, 0.869, 5.371], [4.265, 4.461, 6.54], [9.436, 0.945, 11.242], [3.661, 10.243, 5.976], [2.583, 5.789, 9.308], [8.454, 5.859, 7.263], [1.335, 6.756, 12.32], [5.608, 1.663, 7.708], [7.729, 3.097, 11.577], [6.298, 7.531, 6.96], [6.458, 6.188, 15.656], [5.807, 1.724, 24.861], [6.347, 0.186, 19.879], [4.369, 1.722, 23.336], [5.156, 1.688, 19.426], [9.625, 5.218, 23.331], [5.482, 10.471, 23.049], [8.252, 5.217, 24.8], [2.956, 6.978, 22.856], [9.619, 1.722, 23.332], [9.544, 3.106, 15.338], [4.367, 8.724, 23.341], [2.954, 10.476, 22.853], [6.955, 10.471, 24.433], [8.214, 3.462, 22.848], [2.784, 7.002, 20.706], [6.957, 6.97, 24.434], [6.958, 3.467, 24.431], [9.538, 10.512, 15.607], [4.158, 7.081, 19.301], [2.996, 8.728, 24.813], [0.181, 5.293, 19.363], [7.025, 5.322, 20.769], [8.207, 6.972, 22.849], [2.501, 10.501, 20.794], [8.144, 10.235, 20.749], [0.555, 8.723, 24.86], [9.521, 5.322, 21.141], [1.705, 6.972, 24.438], [8.204, 3.572, 20.72], [5.49, 3.471, 23.04], [9.029, 1.62, 21.094], [6.147, 3.24, 15.563], [2.859, 3.605, 20.828], [0.241, 3.47, 23.04], [5.813, 5.218, 24.861], [3.114, 3.249, 17.194], [9.538, 1.262, 17.816], [2.35, 9.18, 17.599], [1.706, 3.47, 24.435], [7.037, 4.842, 17.706], [1.652, 8.676, 20.623], [0.234, 6.972, 23.047], [3.8, 10.474, 19.294], [0.232, 10.473, 23.047], [8.08, 7.018, 20.586], [1.702, 10.473, 24.437], [8.248, 8.722, 24.804], [4.004, 3.48, 19.202], [5.362, 8.774, 19.563], [2.998, 1.723, 24.81], [2.963, 3.469, 22.852], [7.937, 6.674, 17.106], [5.482, 6.973, 23.05], [0.561, 5.22, 24.861], [9.619, 8.723, 23.333], [4.374, 5.22, 23.337], [-0.216, 8.855, 17.548], [1.593, 1.981, 20.651], [9.353, 8.659, 21.201], [8.204, 10.473, 22.847], [4.155, 5.219, 21.223], [4.123, 1.77, 21.21], [5.808, 8.721, 24.864], [1.439, 3.863, 18.36], [4.089, 8.774, 21.231], [0.555, 1.726, 24.862], [6.612, 2.967, 19.758], [0.526, 2.014, 18.919], [9.629, 3.525, 19.288], [3.001, 5.221, 24.806], [8.248, 1.717, 24.806], [5.055, 9.448, 17.364], [0.836, 10.464, 19.403], [6.802, 8.561, 20.996], [6.689, 7.258, 18.827], [5.832, 10.364, 14.777], [8.418, 9.636, 18.819], [1.337, 7.005, 18.943], [3.19, 2.965, 15.344], [3.345, 0.184, 15.589], [8.88, 10.33, 17.299], [9.149, 6.5, 18.809], [5.972, 4.713, 16.327], [3.328, 0.158, 17.186], [0.432, 1.396, 13.732], [4.784, 1.948, 14.484], [9.223, 5.676, 15.936], [7.627, 8.586, 16.321], [1.638, 5.218, 20.782], [6.35, 9.777, 16.224], [2.026, 1.435, 17.581], [7.232, 0.576, 16.934], [5.452, 5.283, 19.33], [9.624, 1.477, 14.607], [1.039, 8.773, 18.637], [4.433, 4.881, 17.119], [4.526, 1.648, 17.431]]}, "run_times": ["melt and quench of 2 cells with the learned potential PET-MAD, 64 runs (170 atoms): 2,165 to 5,495 s each on 4 vCPUs (AMD EPYC, Intel Xeon).", "r²SCAN relaxation, 128 runs (170 atoms): 115 to 897 s each on 16 vCPUs (AMD EPYC, Intel Xeon).", "HSE06 single point, 4 runs (170 atoms): 672 to 1,406 s each on 16 vCPUs (AMD EPYC, Intel Xeon)."]}